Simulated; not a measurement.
{"formula": "Ba2Pt4ZnSn3", "space_group": "P-4m2", "property": "electric field gradients and quadrupole couplings", "method": {"name": "r²SCAN", "program": "dft", "known_error": "These runs use's own PAW data, which differ from the ground state's."}, "notes": ["The gradients are for atoms at rest. Vzz is the tensor's principal value of largest size. A coupling is the size of eQVzz/h, for the isotope's tabulated quadrupole moment Q (Stone, IAEA, INDC(NDS)-0833, 2021). A site's number counts its element's sites in the structure's order.", "Spin–orbit coupling is left out, which can move the gradients at and beside Pt and Sn. In our tests it moved some heavy elements' by next to nothing, and Bi's in Bi₂Se₃ by over half."], "caution": "Some of these results are doubtful; see the notes after them.", "structure": {"cell": {"a": 4.735, "c": 10.52}, "sites": [["Ba", "2g", 0, 0.5, 0.2515], ["Pt", "1a", 0, 0, 0], ["Pt", "1b", 0.5, 0.5, 0], ["Pt", "2g", 0, 0.5, 0.6198], ["Zn", "1c", 0.5, 0.5, 0.5], ["Sn", "1d", 0, 0, 0.5], ["Sn", "2g", 0, 0.5, 0.8774]], "relaxed_in": "r²SCAN", "starting_structure": "a calculated one from the Alexandria database"}, "values": {"sites": {"Ba": {"Vzz_1e21_V_per_m2": 2.15, "asymmetry": 0.89, "isotope": "137Ba", "quadrupole_coupling_size_MHz": 12.3, "highest_NQR_line_MHz": 6.89}, "Pt1": {"Vzz_1e21_V_per_m2": 11.0, "asymmetry": 0.0, "Vzz_axis": "along c"}, "Pt2": {"Vzz_1e21_V_per_m2": 10.1, "asymmetry": 0.0, "Vzz_axis": "along c"}, "Pt3": {"Vzz_1e21_V_per_m2": 16.5, "asymmetry": 0.36, "Vzz_axis": "at right angles to c"}, "Zn": {"Vzz_1e21_V_per_m2": 4.24, "asymmetry": 0.0, "isotope": "67Zn", "quadrupole_coupling_size_MHz": 12.5, "highest_NQR_line_MHz": 3.75}, "Sn1": {"Vzz_1e21_V_per_m2": -4.95, "asymmetry": 0.0}, "Sn2": {"Vzz_1e21_V_per_m2": -2.32, "asymmetry": 0.31}}}, "ground_state": {"method": "r²SCAN", "program": "dft", "energy_above_hull_meV_per_atom": 39, "magnetic_order": "none"}, "notes_on_the_results": {"notes": ["By Löwdin's projections in the DFT code, Pt1's d orbitals hold 9.13 electrons, and dxy + dx²−y² − (dxz + dyz)/2 − dz² is −0.04, with z along the axis of Vzz; Pt2's d orbitals hold 9.13 electrons, and dxy + dx²−y² − (dxz + dyz)/2 − dz² is −0.03, with z along the axis of Vzz; Pt3's d orbitals hold 9.18 electrons, and dxy + dx²−y² − (dxz + dyz)/2 − dz² is −0.08, with z along the axis of Vzz. These counts move charge from anions to cations, so they compare only between sites with like neighbours, and to about 0.03 electron. A positive imbalance makes Vzz more positive, but uneven p orbitals, which aren't counted, often outweigh it.", "The gradient at Pt1, Pt2 and Pt3 is what is left of large parts that cancel.", "At Ba, Zn, Sn1 and Sn2, a coarser mesh of k-points may change the gradient by up to a quarter, or by 0.04 × 10²¹ V/m² where it is small.", "We haven't compared a gradient at Pt1, Pt2 and Pt3 with measurement, so the known error doesn't cover it.", "Where the asymmetry is near 1, Vzz's sign and axis say little."]}, "run_times": {"this_property": ["r²SCAN single point with electric field gradients (10 atoms, 1,690 k-points): 2.2 min on 4 vCPUs (Intel Xeon).", "r²SCAN single point with electric field gradients on a coarser k-mesh as a check (10 atoms, 768 k-points): 75 s on 4 vCPUs (Intel Xeon).", "r²SCAN single point (10 atoms, 384 k-points): 50 s on 4 vCPUs (AMD EPYC).", "Together these used 17 vCPU-minutes."]}}